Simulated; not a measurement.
{"material": "amorphous Ho₀.₉Hf₀.₁O₁.₅₅ on GaN", "family": "amorphous insulators on GaN and silicon carbide", "design": {"channel": "GaN", "host": "Ho", "guest": "Hf", "share": 0.1, "nitrogen": 0}, "what": "one periodic stack of amorphous Ho₀.₉Hf₀.₁O₁.₅₅ and GaN(0001), with two interfaces", "formula": "Ga120Hf4Ho36H18N120O71", "method": "Quenched from the melt with the learned potential PET-MAD, and partly relaxed in r²SCAN (our DFT code) with the channel's inner planes held. The barriers use this stack's line-up, HSE06 edges for the channel, and dielectric-dependent PBE0 edges for the vibrating glass. The channel is two mirrored halves, whose backs are capped with hydrogen and face each other across a gap.", "check_against_measurements": {"summary": "Barriers for holes were compared with 18 photoemission values from three groups, mostly of simple oxides on GaN. A change of insulator within one group's values was 0.63 eV off, against 1.03 eV for predicting no change, but among the metal oxides alone it was hardly better than predicting no change. Barriers for electrons failed the same check (1.6 eV off, no better than no change), and oxynitrides, the interface's own dipole and the other properties are unchecked.", "properties": {"barrier for holes": {"bar": "missed, with an error in a change of 0.63 eV, where 0.5 was allowed and predicting no change gives 1.03", "least_change_taken_as_resolved": "0.65 eV"}}, "failed": {"barrier for electrons": "an error in a change of 1.63 eV, against a bar of 0.50 and 1.60 for predicting no change"}}, "known_limit": "Against 12 measured cases on GaN and SiC, ten of this method's conduction edges were within about 0.8 eV, as often high as low. MgO's was about 3 eV too low, and that of an oxide of Al and Ti 1.5 eV too high. So a change in the barrier for electrons between insulators was no better than predicting none. Where our DFT code holds a lanthanide's 4f shell in the core, it uses pslibrary's PAW files with an added f projector. That projector was set by agreement with VASP, so a repeat in VASP isn't wholly independent.", "caveats": ["The learned potential treated Ho as Y. DFT has Ho with its 4f shell in the core, so the edges leave out any 4f levels.", "By our own rule, a cell is partly crystallised if its cations' strongest Bragg peak is over half a perfect crystal's. Glassy ones have 0.15 to 0.4 of it, and some lie between.", "The hybrid's gaps of these glasses can miss those of real films by about 2 eV either way. Silica's is 9.9 eV against a measured 8.9 (Afanas'ev and Stesmans, 2000), and MgO's barriers on GaN are 2.3 eV for holes and 0.1 for electrons, against a measured 1.2 and 2.8 (Supardan and colleagues, 2019)."], "quench_ps": 13.8, "partly_crystallised": false, "strongest_bragg_peak_of_the_cations": 0.288, "barriers_ev": {"electrons": 0.969, "holes": 1.444}, "r2scan_gap_at_one_k_point_ev": 2.417, "largest_force_left_ev_angstrom": 0.082, "structure_from_learned_potential": {"lattice_angstrom": [[9.567, 5.524, 0.0], [-9.567, 5.524, 0.0], [0.0, 0.0, 45.783]], "sites_fractional": [["Ga", 0.9993, 0.504, 0.6115], ["Ga", 0.1694, 0.839, 0.6137], ["Ga", 0.0052, 0.0062, 0.614], ["Ga", 0.1732, 0.3404, 0.611], ["Ga", 0.3381, 0.6714, 0.6143], ["Ga", 0.3379, 0.1728, 0.6121], ["Ga", 0.5023, 0.5044, 0.6133], ["Ga", 0.6696, 0.8388, 0.6131], ["Ga", 0.5026, 0.0037, 0.6125], ["Ga", 0.6673, 0.3403, 0.6098], ["Ga", 0.8407, 0.6745, 0.6144], ["Ga", 0.8349, 0.1726, 0.6131], ["N", 0.1708, 0.6719, 0.5999], ["N", 0.3355, 0.003, 0.599], ["N", 0.17, 0.1705, 0.5986], ["N", 0.3395, 0.5084, 0.5986], ["N", 0.5024, 0.8367, 0.5989], ["N", 0.5005, 0.3399, 0.5975], ["N", 0.6708, 0.6714, 0.6], ["N", 0.837, 0.0055, 0.5999], ["N", 0.6684, 0.1708, 0.5987], ["N", 0.8353, 0.508, 0.5978], ["N", 0.005, 0.8403, 0.5992], ["N", 0.0024, 0.3377, 0.5985], ["Ga", 0.1679, 0.6678, 0.5567], ["Ga", 0.3333, 1.0, 0.5563], ["Ga", 0.1668, 0.1664, 0.5561], ["Ga", 0.3347, 0.5017, 0.5561], ["Ga", 0.5001, 0.8332, 0.5564], ["Ga", 0.4994, 0.3343, 0.5555], ["Ga", 0.6674, 0.667, 0.5569], ["Ga", 0.8341, 0.0006, 0.5567], ["Ga", 0.6669, 0.1666, 0.556], ["Ga", 0.8339, 0.5019, 0.5557], ["Ga", 0.0007, 0.8341, 0.5566], ["Ga", 0.0001, 0.3337, 0.556], ["N", 0.0, 0.5, 0.5421], ["N", 0.1667, 0.8333, 0.5421], ["N", 0.0, 0.0, 0.5421], ["N", 0.1667, 0.3333, 0.5421], ["N", 0.3333, 0.6667, 0.5421], ["N", 0.3333, 0.1667, 0.5421], ["N", 0.5, 0.5, 0.5421], ["N", 0.6667, 0.8333, 0.5421], ["N", 0.5, 0.0, 0.5421], ["N", 0.6667, 0.3333, 0.5421], ["N", 0.8333, 0.6667, 0.5421], ["N", 0.8333, 0.1667, 0.5421], ["Ga", 0.0, 0.5, 0.4994], ["Ga", 0.1667, 0.8333, 0.4994], ["Ga", 0.0, 0.0, 0.4994], ["Ga", 0.1667, 0.3333, 0.4994], ["Ga", 0.3333, 0.6667, 0.4994], ["Ga", 0.3333, 0.1667, 0.4994], ["Ga", 0.5, 0.5, 0.4994], ["Ga", 0.6667, 0.8333, 0.4994], ["Ga", 0.5, 0.0, 0.4994], ["Ga", 0.6667, 0.3333, 0.4994], ["Ga", 0.8333, 0.6667, 0.4994], ["Ga", 0.8333, 0.1667, 0.4994], ["N", 0.1667, 0.6667, 0.4854], ["N", 0.3333, 1.0, 0.4854], ["N", 0.1667, 0.1667, 0.4854], ["N", 0.3333, 0.5, 0.4854], ["N", 0.5, 0.8333, 0.4854], ["N", 0.5, 0.3333, 0.4854], ["N", 0.6667, 0.6667, 0.4854], ["N", 0.8333, 1.0, 0.4854], ["N", 0.6667, 0.1667, 0.4854], ["N", 0.8333, 0.5, 0.4854], ["N", 0.0, 0.8333, 0.4854], ["N", 1.0, 0.3333, 0.4854], ["Ga", 0.1667, 0.6667, 0.4427], ["Ga", 0.3333, 1.0, 0.4427], ["Ga", 0.1667, 0.1667, 0.4427], ["Ga", 0.3333, 0.5, 0.4427], ["Ga", 0.5, 0.8333, 0.4427], ["Ga", 0.5, 0.3333, 0.4427], ["Ga", 0.6667, 0.6667, 0.4427], ["Ga", 0.8333, 1.0, 0.4427], ["Ga", 0.6667, 0.1667, 0.4427], ["Ga", 0.8333, 0.5, 0.4427], ["Ga", 0.0, 0.8333, 0.4427], ["Ga", 1.0, 0.3333, 0.4427], ["N", 0.0, 0.5, 0.4287], ["N", 0.1667, 0.8333, 0.4287], ["N", 0.0, 0.0, 0.4287], ["N", 0.1667, 0.3333, 0.4287], ["N", 0.3333, 0.6667, 0.4287], ["N", 0.3333, 0.1667, 0.4287], ["N", 0.5, 0.5, 0.4287], ["N", 0.6667, 0.8333, 0.4287], ["N", 0.5, 0.0, 0.4287], ["N", 0.6667, 0.3333, 0.4287], ["N", 0.8333, 0.6667, 0.4287], ["N", 0.8333, 0.1667, 0.4287], ["Ga", 0.0, 0.5, 0.3859], ["Ga", 0.1667, 0.8333, 0.3859], ["Ga", 0.0, 0.0, 0.3859], ["Ga", 0.1667, 0.3333, 0.3859], ["Ga", 0.3333, 0.6667, 0.3859], ["Ga", 0.3333, 0.1667, 0.3859], ["Ga", 0.5, 0.5, 0.3859], ["Ga", 0.6667, 0.8333, 0.3859], ["Ga", 0.5, 0.0, 0.3859], ["Ga", 0.6667, 0.3333, 0.3859], ["Ga", 0.8333, 0.6667, 0.3859], ["Ga", 0.8333, 0.1667, 0.3859], ["N", 0.1667, 0.6667, 0.3719], ["N", 0.3333, 1.0, 0.3719], ["N", 0.1667, 0.1667, 0.3719], ["N", 0.3333, 0.5, 0.3719], ["N", 0.5, 0.8333, 0.3719], ["N", 0.5, 0.3333, 0.3719], ["N", 0.6667, 0.6667, 0.3719], ["N", 0.8333, 1.0, 0.3719], ["N", 0.6667, 0.1667, 0.3719], ["N", 0.8333, 0.5, 0.3719], ["N", 0.0, 0.8333, 0.3719], ["N", 1.0, 0.3333, 0.3719], ["H", 0.3333, 1.0, 0.3497], ["H", 0.1667, 0.1667, 0.3497], ["H", 0.3333, 0.5, 0.3497], ["H", 0.5, 0.8333, 0.3497], ["H", 0.6667, 0.6667, 0.3497], ["H", 0.6667, 0.1667, 0.3497], ["H", 0.8333, 0.5, 0.3497], ["H", 0.0, 0.8333, 0.3497], ["H", 1.0, 0.3333, 0.3497], ["Ga", 0.9977, 0.4958, 0.0089], ["Ga", 0.1577, 0.8232, 0.001], ["Ga", 0.0033, 0.0045, 0.9991], ["Ga", 0.1777, 0.3333, 0.9989], ["Ga", 0.3301, 0.6614, 0.9977], ["Ga", 0.3309, 0.1602, 0.0012], ["Ga", 0.5027, 0.499, 0.997], ["Ga", 0.6672, 0.8346, 0.9987], ["Ga", 0.4943, 0.9941, 0.9998], ["Ga", 0.6626, 0.3245, 0.9974], ["Ga", 0.8339, 0.6693, 0.9995], ["Ga", 0.8346, 0.1668, 0.0005], ["N", 0.1669, 0.6617, 0.0152], ["N", 0.3278, 0.9909, 0.0145], ["N", 0.1678, 0.166, 0.015], ["N", 0.3387, 0.5014, 0.0132], ["N", 0.4967, 0.828, 0.013], ["N", 0.5001, 0.332, 0.0129], ["N", 0.665, 0.666, 0.0131], ["N", 0.833, 0.9994, 0.0139], ["N", 0.664, 0.1618, 0.0138], ["N", 0.8301, 0.4974, 0.0136], ["N", 0.9981, 0.8346, 0.0142], ["N", 0.0059, 0.3319, 0.014], ["Ga", 0.1694, 0.6681, 0.0579], ["Ga", 0.3332, 0.9991, 0.0568], ["Ga", 0.1666, 0.1663, 0.0569], ["Ga", 0.3348, 0.5005, 0.0558], ["Ga", 0.5, 0.8326, 0.0559], ["Ga", 0.5001, 0.334, 0.0558], ["Ga", 0.6655, 0.6664, 0.0559], ["Ga", 0.8331, 0.999, 0.0563], ["Ga", 0.666, 0.1662, 0.0563], ["Ga", 0.8303, 0.4997, 0.0572], ["Ga", 0.9997, 0.8341, 0.0566], ["Ga", 0.0012, 0.3308, 0.0575], ["N", 0.0, 0.5, 0.0707], ["N", 0.1667, 0.8333, 0.0707], ["N", 0.0, 0.0, 0.0707], ["N", 0.1667, 0.3333, 0.0707], ["N", 0.3333, 0.6667, 0.0707], ["N", 0.3333, 0.1667, 0.0707], ["N", 0.5, 0.5, 0.0707], ["N", 0.6667, 0.8333, 0.0707], ["N", 0.5, 0.0, 0.0707], ["N", 0.6667, 0.3333, 0.0707], ["N", 0.8333, 0.6667, 0.0707], ["N", 0.8333, 0.1667, 0.0707], ["Ga", 0.0, 0.5, 0.1135], ["Ga", 0.1667, 0.8333, 0.1135], ["Ga", 0.0, 0.0, 0.1135], ["Ga", 0.1667, 0.3333, 0.1135], ["Ga", 0.3333, 0.6667, 0.1135], ["Ga", 0.3333, 0.1667, 0.1135], ["Ga", 0.5, 0.5, 0.1135], ["Ga", 0.6667, 0.8333, 0.1135], ["Ga", 0.5, 0.0, 0.1135], ["Ga", 0.6667, 0.3333, 0.1135], ["Ga", 0.8333, 0.6667, 0.1135], ["Ga", 0.8333, 0.1667, 0.1135], ["N", 0.1667, 0.6667, 0.1274], ["N", 0.3333, 1.0, 0.1274], ["N", 0.1667, 0.1667, 0.1274], ["N", 0.3333, 0.5, 0.1274], ["N", 0.5, 0.8333, 0.1274], ["N", 0.5, 0.3333, 0.1274], ["N", 0.6667, 0.6667, 0.1274], ["N", 0.8333, 1.0, 0.1274], ["N", 0.6667, 0.1667, 0.1274], ["N", 0.8333, 0.5, 0.1274], ["N", 0.0, 0.8333, 0.1274], ["N", 1.0, 0.3333, 0.1274], ["Ga", 0.1667, 0.6667, 0.1702], ["Ga", 0.3333, 1.0, 0.1702], ["Ga", 0.1667, 0.1667, 0.1702], ["Ga", 0.3333, 0.5, 0.1702], ["Ga", 0.5, 0.8333, 0.1702], ["Ga", 0.5, 0.3333, 0.1702], ["Ga", 0.6667, 0.6667, 0.1702], ["Ga", 0.8333, 1.0, 0.1702], ["Ga", 0.6667, 0.1667, 0.1702], ["Ga", 0.8333, 0.5, 0.1702], ["Ga", 0.0, 0.8333, 0.1702], ["Ga", 1.0, 0.3333, 0.1702], ["N", 0.0, 0.5, 0.1842], ["N", 0.1667, 0.8333, 0.1842], ["N", 0.0, 0.0, 0.1842], ["N", 0.1667, 0.3333, 0.1842], ["N", 0.3333, 0.6667, 0.1842], ["N", 0.3333, 0.1667, 0.1842], ["N", 0.5, 0.5, 0.1842], ["N", 0.6667, 0.8333, 0.1842], ["N", 0.5, 0.0, 0.1842], ["N", 0.6667, 0.3333, 0.1842], ["N", 0.8333, 0.6667, 0.1842], ["N", 0.8333, 0.1667, 0.1842], ["Ga", 0.0, 0.5, 0.2269], ["Ga", 0.1667, 0.8333, 0.2269], ["Ga", 0.0, 0.0, 0.2269], ["Ga", 0.1667, 0.3333, 0.2269], ["Ga", 0.3333, 0.6667, 0.2269], ["Ga", 0.3333, 0.1667, 0.2269], ["Ga", 0.5, 0.5, 0.2269], ["Ga", 0.6667, 0.8333, 0.2269], ["Ga", 0.5, 0.0, 0.2269], ["Ga", 0.6667, 0.3333, 0.2269], ["Ga", 0.8333, 0.6667, 0.2269], ["Ga", 0.8333, 0.1667, 0.2269], ["N", 0.1667, 0.6667, 0.2409], ["N", 0.3333, 1.0, 0.2409], ["N", 0.1667, 0.1667, 0.2409], ["N", 0.3333, 0.5, 0.2409], ["N", 0.5, 0.8333, 0.2409], ["N", 0.5, 0.3333, 0.2409], ["N", 0.6667, 0.6667, 0.2409], ["N", 0.8333, 1.0, 0.2409], ["N", 0.6667, 0.1667, 0.2409], ["N", 0.8333, 0.5, 0.2409], ["N", 0.0, 0.8333, 0.2409], ["N", 1.0, 0.3333, 0.2409], ["H", 0.3333, 1.0, 0.2632], ["H", 0.1667, 0.1667, 0.2632], ["H", 0.3333, 0.5, 0.2632], ["H", 0.5, 0.8333, 0.2632], ["H", 0.6667, 0.6667, 0.2632], ["H", 0.6667, 0.1667, 0.2632], ["H", 0.8333, 0.5, 0.2632], ["H", 0.0, 0.8333, 0.2632], ["H", 1.0, 0.3333, 0.2632], ["O", 0.9029, 0.5509, 0.9048], ["Ho", 0.7324, 0.0263, 0.8692], ["O", 0.8422, 0.192, 0.6538], ["O", 0.344, 0.3856, 0.8391], ["Ho", 0.6836, 0.6806, 0.6805], ["O", 0.9199, 0.4987, 0.7762], ["O", 0.478, 0.9797, 0.9593], ["O", 0.7173, 0.6453, 0.8374], ["O", 0.0252, 0.1533, 0.7218], ["O", 0.7137, 0.67, 0.8999], ["O", 0.2477, 0.7745, 0.905], ["Ho", 0.7722, 0.8126, 0.8046], ["O", 0.9246, 0.5548, 0.84], ["O", 0.4987, 0.9663, 0.8483], ["Ho", 0.541, 0.5091, 0.8662], ["Ho", 0.7601, 0.5052, 0.807], ["O", 0.1711, 0.8449, 0.6552], ["O", 0.1608, 0.822, 0.7847], ["O", 0.3721, 0.1818, 0.6515], ["Ho", 0.8218, 0.9751, 0.7403], ["O", 0.5393, 0.1957, 0.7023], ["O", 0.4299, 0.9132, 0.7566], ["O", 0.3027, 0.4506, 0.7456], ["Ho", 0.8625, 0.8564, 0.9323], ["O", 0.6732, 0.4987, 0.7033], ["O", 0.2126, 0.9956, 0.7206], ["Hf", 0.5193, 0.3435, 0.6787], ["Ho", 0.4278, 0.7037, 0.7486], ["O", 0.5603, 0.8712, 0.9012], ["O", 0.5516, 0.1577, 0.7865], ["Ho", 0.016, 0.8695, 0.6847], ["O", 0.1954, 0.6364, 0.751], ["Ho", 0.1266, 0.9797, 0.8033], ["Ho", 0.6403, 0.1561, 0.7409], ["O", 0.0449, 0.7097, 0.7141], ["Ho", 0.7096, 0.4967, 0.9317], ["O", 0.1837, 0.2371, 0.8987], ["O", 0.9479, 0.2422, 0.8514], ["Ho", 0.2318, 0.2113, 0.7372], ["Ho", 0.335, 0.4538, 0.7944], ["O", 0.3071, 0.6424, 0.9574], ["Ho", 0.53, 0.9324, 0.8011], ["O", 0.6645, 0.3209, 0.9581], ["Ho", 0.1086, 0.6073, 0.9311], ["O", 0.9556, 0.0057, 0.7834], ["O", 0.3855, 0.681, 0.7987], ["Ho", 0.8953, 0.3932, 0.8745], ["O", 0.5, 0.9885, 0.653], ["O", 0.6644, 0.999, 0.7113], ["O", 0.7034, 0.1905, 0.8905], ["Hf", 0.5299, 0.865, 0.6809], ["O", 0.342, 0.6734, 0.6556], ["O", 0.1904, 0.3509, 0.6505], ["O", 0.3431, 0.3099, 0.699], ["Ho", 0.6689, 0.0495, 0.9355], ["Ho", 0.8434, 0.5885, 0.7375], ["Ho", 0.8981, 0.7082, 0.8706], ["O", 0.3322, 0.0902, 0.9014], ["O", 0.3959, 0.5737, 0.8885], ["Ho", 0.3562, 0.2915, 0.9319], ["O", 0.3075, 0.0915, 0.8368], ["O", 0.0048, 0.0262, 0.9596], ["O", 0.0558, 0.4097, 0.9062], ["Ho", 0.286, 0.9473, 0.9376], ["O", 0.5969, 0.334, 0.8396], ["O", 0.8399, 0.8108, 0.714], ["Ho", 0.0199, 0.2019, 0.6752], ["O", 0.0994, 0.4371, 0.698], ["Ho", 0.5053, 0.1646, 0.8721], ["O", 0.6405, 0.8388, 0.77], ["Ho", 0.3224, 0.488, 0.6858], ["O", 0.8515, 0.0345, 0.9082], ["O", 0.8248, 0.3655, 0.7241], ["O", 0.9796, 0.5123, 0.6512], ["Ho", 0.3539, 0.0211, 0.6804], ["Hf", 0.2278, 0.831, 0.743], ["Ho", 0.3706, 0.7611, 0.8714], ["O", 0.02, 0.0255, 0.6546], ["O", 0.6676, 0.8496, 0.9576], ["Ho", 0.1507, 0.0518, 0.8753], ["O", 0.5044, 0.5019, 0.655], ["Ho", 0.4902, 0.6783, 0.9321], ["O", 0.504, 0.689, 0.704], ["Ho", 0.0263, 0.4007, 0.7452], ["O", 0.2059, 0.3309, 0.9596], ["O", 0.6575, 0.8376, 0.6538], ["Ho", 0.0219, 0.2155, 0.933], ["Ho", 0.8161, 0.3488, 0.6766], ["O", 0.5314, 0.4285, 0.7894], ["O", 0.9887, 0.9053, 0.8406], ["O", 0.1283, 0.7725, 0.9621], ["Ho", 0.9293, 0.176, 0.8044], ["O", 0.3431, 0.8297, 0.703], ["O", 0.1897, 0.5837, 0.8488], ["Ho", 0.1496, 0.65, 0.6787], ["O", 0.536, 0.365, 0.8989], ["O", 0.7352, 0.9833, 0.8225], ["Hf", 0.4506, 0.24, 0.8068], ["O", 0.8594, 0.7127, 0.6541], ["O", 0.6642, 0.3561, 0.6495], ["Ho", 0.118, 0.6018, 0.8042], ["O", 0.5108, 0.5025, 0.9551], ["O", 0.8115, 0.6788, 0.7767], ["O", 0.1037, 0.3883, 0.7929], ["O", 0.2687, 0.192, 0.7838], ["O", 0.8265, 0.6765, 0.9601], ["O", 0.3201, 0.1326, 0.9619], ["Ho", 0.1908, 0.402, 0.8682], ["O", 0.827, 0.1681, 0.7633], ["O", 0.8495, 0.1908, 0.9608], ["O", 0.0287, 0.8753, 0.9019]]}, "structure_after_r2scan": {"lattice_angstrom": [[9.567, 5.524, 0.0], [-9.567, 5.524, 0.0], [0.0, 0.0, 45.783]], "sites_fractional": [["Ga", 0.9994, 0.503, 0.6117], ["Ga", 0.1692, 0.8372, 0.6141], ["Ga", 0.0054, 0.0048, 0.6145], ["Ga", 0.1729, 0.3385, 0.6114], ["Ga", 0.3376, 0.6695, 0.6146], ["Ga", 0.3382, 0.1711, 0.6129], ["Ga", 0.5026, 0.5027, 0.6139], ["Ga", 0.669, 0.8366, 0.6138], ["Ga", 0.5024, 0.0017, 0.6132], ["Ga", 0.6674, 0.3383, 0.6105], ["Ga", 0.8398, 0.6731, 0.6148], ["Ga", 0.8357, 0.1716, 0.6135], ["N", 0.1709, 0.6707, 0.6], ["N", 0.3358, 0.0018, 0.5993], ["N", 0.1704, 0.1689, 0.5989], ["N", 0.3397, 0.5065, 0.5989], ["N", 0.5024, 0.8353, 0.5993], ["N", 0.501, 0.3384, 0.5981], ["N", 0.6704, 0.6699, 0.6003], ["N", 0.8368, 0.004, 0.6003], ["N", 0.6684, 0.1691, 0.5992], ["N", 0.8349, 0.5065, 0.5982], ["N", 0.0047, 0.8388, 0.5996], ["N", 0.0027, 0.3367, 0.5987], ["Ga", 0.168, 0.6678, 0.5568], ["Ga", 0.3334, 1.0, 0.5566], ["Ga", 0.167, 0.1663, 0.5564], ["Ga", 0.3348, 0.5015, 0.5564], ["Ga", 0.5001, 0.8332, 0.5566], ["Ga", 0.4996, 0.3342, 0.5559], ["Ga", 0.6673, 0.6668, 0.5571], ["Ga", 0.834, 0.0004, 0.557], ["Ga", 0.6668, 0.1664, 0.5563], ["Ga", 0.8337, 0.5017, 0.556], ["Ga", 0.0006, 0.834, 0.5568], ["Ga", 0.0001, 0.3336, 0.5562], ["N", 0.0, 0.5, 0.5421], ["N", 0.1667, 0.8333, 0.5421], ["N", 0.0, 0.0, 0.5421], ["N", 0.1667, 0.3333, 0.5421], ["N", 0.3333, 0.6667, 0.5421], ["N", 0.3333, 0.1667, 0.5421], ["N", 0.5, 0.5, 0.5421], ["N", 0.6667, 0.8333, 0.5421], ["N", 0.5, 0.0, 0.5421], ["N", 0.6667, 0.3333, 0.5421], ["N", 0.8333, 0.6667, 0.5421], ["N", 0.8333, 0.1667, 0.5421], ["Ga", 0.0, 0.5, 0.4994], ["Ga", 0.1667, 0.8333, 0.4994], ["Ga", 0.0, 0.0, 0.4994], ["Ga", 0.1667, 0.3333, 0.4994], ["Ga", 0.3333, 0.6667, 0.4994], ["Ga", 0.3333, 0.1667, 0.4994], ["Ga", 0.5, 0.5, 0.4994], ["Ga", 0.6667, 0.8333, 0.4994], ["Ga", 0.5, 0.0, 0.4994], ["Ga", 0.6667, 0.3333, 0.4994], ["Ga", 0.8333, 0.6667, 0.4994], ["Ga", 0.8333, 0.1667, 0.4994], ["N", 0.1667, 0.6667, 0.4854], ["N", 0.3333, 1.0, 0.4854], ["N", 0.1667, 0.1667, 0.4854], ["N", 0.3333, 0.5, 0.4854], ["N", 0.5, 0.8333, 0.4854], ["N", 0.5, 0.3333, 0.4854], ["N", 0.6667, 0.6667, 0.4854], ["N", 0.8333, 1.0, 0.4854], ["N", 0.6667, 0.1667, 0.4854], ["N", 0.8333, 0.5, 0.4854], ["N", 0.0, 0.8333, 0.4854], ["N", 1.0, 0.3333, 0.4854], ["Ga", 0.1667, 0.6667, 0.4427], ["Ga", 0.3333, 1.0, 0.4427], ["Ga", 0.1667, 0.1667, 0.4427], ["Ga", 0.3333, 0.5, 0.4427], ["Ga", 0.5, 0.8333, 0.4427], ["Ga", 0.5, 0.3333, 0.4427], ["Ga", 0.6667, 0.6667, 0.4427], ["Ga", 0.8333, 1.0, 0.4427], ["Ga", 0.6667, 0.1667, 0.4427], ["Ga", 0.8333, 0.5, 0.4427], ["Ga", 0.0, 0.8333, 0.4427], ["Ga", 1.0, 0.3333, 0.4427], ["N", 0.0, 0.5, 0.4287], ["N", 0.1667, 0.8333, 0.4287], ["N", 0.0, 0.0, 0.4287], ["N", 0.1667, 0.3333, 0.4287], ["N", 0.3333, 0.6667, 0.4287], ["N", 0.3333, 0.1667, 0.4287], ["N", 0.5, 0.5, 0.4287], ["N", 0.6667, 0.8333, 0.4287], ["N", 0.5, 0.0, 0.4287], ["N", 0.6667, 0.3333, 0.4287], ["N", 0.8333, 0.6667, 0.4287], ["N", 0.8333, 0.1667, 0.4287], ["Ga", 0.0, 0.5, 0.3859], ["Ga", 0.1667, 0.8333, 0.3859], ["Ga", 0.0, 0.0, 0.3859], ["Ga", 0.1667, 0.3333, 0.3859], ["Ga", 0.3333, 0.6667, 0.3859], ["Ga", 0.3333, 0.1667, 0.3859], ["Ga", 0.5, 0.5, 0.3859], ["Ga", 0.6667, 0.8333, 0.3859], ["Ga", 0.5, 0.0, 0.3859], ["Ga", 0.6667, 0.3333, 0.3859], ["Ga", 0.8333, 0.6667, 0.3859], ["Ga", 0.8333, 0.1667, 0.3859], ["N", 0.1667, 0.6667, 0.3719], ["N", 0.3333, 1.0, 0.3719], ["N", 0.1667, 0.1667, 0.3719], ["N", 0.3333, 0.5, 0.3719], ["N", 0.5, 0.8333, 0.3719], ["N", 0.5, 0.3333, 0.3719], ["N", 0.6667, 0.6667, 0.3719], ["N", 0.8333, 1.0, 0.3719], ["N", 0.6667, 0.1667, 0.3719], ["N", 0.8333, 0.5, 0.3719], ["N", 0.0, 0.8333, 0.3719], ["N", 1.0, 0.3333, 0.3719], ["H", 0.3333, 1.0, 0.3497], ["H", 0.1667, 0.1667, 0.3497], ["H", 0.3333, 0.5, 0.3497], ["H", 0.5, 0.8333, 0.3497], ["H", 0.6667, 0.6667, 0.3497], ["H", 0.6667, 0.1667, 0.3497], ["H", 0.8333, 0.5, 0.3497], ["H", 0.0, 0.8333, 0.3497], ["H", 1.0, 0.3333, 0.3497], ["Ga", 0.9968, 0.4959, 0.0086], ["Ga", 0.1562, 0.8225, 0.0005], ["Ga", 0.0007, 0.0035, 0.9985], ["Ga", 0.1748, 0.3319, 0.9983], ["Ga", 0.3287, 0.661, 0.9972], ["Ga", 0.329, 0.1594, 0.0006], ["Ga", 0.5002, 0.4971, 0.9966], ["Ga", 0.665, 0.8331, 0.9984], ["Ga", 0.4938, 0.9946, 0.9997], ["Ga", 0.6625, 0.3261, 0.9977], ["Ga", 0.8317, 0.6684, 0.9989], ["Ga", 0.8317, 0.1654, 0.0], ["N", 0.1664, 0.6618, 0.0149], ["N", 0.3266, 0.9906, 0.0141], ["N", 0.1659, 0.1649, 0.0145], ["N", 0.3364, 0.5001, 0.0128], ["N", 0.4955, 0.8278, 0.0128], ["N", 0.4979, 0.3309, 0.0128], ["N", 0.6628, 0.6647, 0.0128], ["N", 0.8309, 0.9982, 0.0136], ["N", 0.6629, 0.162, 0.0137], ["N", 0.8297, 0.4983, 0.0136], ["N", 0.9965, 0.8338, 0.0138], ["N", 0.0035, 0.3308, 0.0135], ["Ga", 0.1695, 0.6684, 0.0576], ["Ga", 0.3329, 0.9991, 0.0566], ["Ga", 0.1663, 0.1661, 0.0565], ["Ga", 0.3345, 0.5003, 0.0555], ["Ga", 0.4997, 0.8325, 0.0557], ["Ga", 0.4995, 0.3338, 0.0557], ["Ga", 0.6651, 0.6663, 0.0557], ["Ga", 0.8328, 0.9989, 0.0561], ["Ga", 0.6657, 0.166, 0.0562], ["Ga", 0.8302, 0.5, 0.057], ["Ga", 0.9993, 0.8341, 0.0562], ["Ga", 0.001, 0.3306, 0.0572], ["N", 0.0, 0.5, 0.0707], ["N", 0.1667, 0.8333, 0.0707], ["N", 0.0, 0.0, 0.0707], ["N", 0.1667, 0.3333, 0.0707], ["N", 0.3333, 0.6667, 0.0707], ["N", 0.3333, 0.1667, 0.0707], ["N", 0.5, 0.5, 0.0707], ["N", 0.6667, 0.8333, 0.0707], ["N", 0.5, 0.0, 0.0707], ["N", 0.6667, 0.3333, 0.0707], ["N", 0.8333, 0.6667, 0.0707], ["N", 0.8333, 0.1667, 0.0707], ["Ga", 0.0, 0.5, 0.1135], ["Ga", 0.1667, 0.8333, 0.1135], ["Ga", 0.0, 0.0, 0.1135], ["Ga", 0.1667, 0.3333, 0.1135], ["Ga", 0.3333, 0.6667, 0.1135], ["Ga", 0.3333, 0.1667, 0.1135], ["Ga", 0.5, 0.5, 0.1135], ["Ga", 0.6667, 0.8333, 0.1135], ["Ga", 0.5, 0.0, 0.1135], ["Ga", 0.6667, 0.3333, 0.1135], ["Ga", 0.8333, 0.6667, 0.1135], ["Ga", 0.8333, 0.1667, 0.1135], ["N", 0.1667, 0.6667, 0.1274], ["N", 0.3333, 1.0, 0.1274], ["N", 0.1667, 0.1667, 0.1274], ["N", 0.3333, 0.5, 0.1274], ["N", 0.5, 0.8333, 0.1274], ["N", 0.5, 0.3333, 0.1274], ["N", 0.6667, 0.6667, 0.1274], ["N", 0.8333, 1.0, 0.1274], ["N", 0.6667, 0.1667, 0.1274], ["N", 0.8333, 0.5, 0.1274], ["N", 0.0, 0.8333, 0.1274], ["N", 1.0, 0.3333, 0.1274], ["Ga", 0.1667, 0.6667, 0.1702], ["Ga", 0.3333, 1.0, 0.1702], ["Ga", 0.1667, 0.1667, 0.1702], ["Ga", 0.3333, 0.5, 0.1702], ["Ga", 0.5, 0.8333, 0.1702], ["Ga", 0.5, 0.3333, 0.1702], ["Ga", 0.6667, 0.6667, 0.1702], ["Ga", 0.8333, 1.0, 0.1702], ["Ga", 0.6667, 0.1667, 0.1702], ["Ga", 0.8333, 0.5, 0.1702], ["Ga", 0.0, 0.8333, 0.1702], ["Ga", 1.0, 0.3333, 0.1702], ["N", 0.0, 0.5, 0.1842], ["N", 0.1667, 0.8333, 0.1842], ["N", 0.0, 0.0, 0.1842], ["N", 0.1667, 0.3333, 0.1842], ["N", 0.3333, 0.6667, 0.1842], ["N", 0.3333, 0.1667, 0.1842], ["N", 0.5, 0.5, 0.1842], ["N", 0.6667, 0.8333, 0.1842], ["N", 0.5, 0.0, 0.1842], ["N", 0.6667, 0.3333, 0.1842], ["N", 0.8333, 0.6667, 0.1842], ["N", 0.8333, 0.1667, 0.1842], ["Ga", 0.0, 0.5, 0.2269], ["Ga", 0.1667, 0.8333, 0.2269], ["Ga", 0.0, 0.0, 0.2269], ["Ga", 0.1667, 0.3333, 0.2269], ["Ga", 0.3333, 0.6667, 0.2269], ["Ga", 0.3333, 0.1667, 0.2269], ["Ga", 0.5, 0.5, 0.2269], ["Ga", 0.6667, 0.8333, 0.2269], ["Ga", 0.5, 0.0, 0.2269], ["Ga", 0.6667, 0.3333, 0.2269], ["Ga", 0.8333, 0.6667, 0.2269], ["Ga", 0.8333, 0.1667, 0.2269], ["N", 0.1667, 0.6667, 0.2409], ["N", 0.3333, 1.0, 0.2409], ["N", 0.1667, 0.1667, 0.2409], ["N", 0.3333, 0.5, 0.2409], ["N", 0.5, 0.8333, 0.2409], ["N", 0.5, 0.3333, 0.2409], ["N", 0.6667, 0.6667, 0.2409], ["N", 0.8333, 1.0, 0.2409], ["N", 0.6667, 0.1667, 0.2409], ["N", 0.8333, 0.5, 0.2409], ["N", 0.0, 0.8333, 0.2409], ["N", 1.0, 0.3333, 0.2409], ["H", 0.3333, 1.0, 0.2632], ["H", 0.1667, 0.1667, 0.2632], ["H", 0.3333, 0.5, 0.2632], ["H", 0.5, 0.8333, 0.2632], ["H", 0.6667, 0.6667, 0.2632], ["H", 0.6667, 0.1667, 0.2632], ["H", 0.8333, 0.5, 0.2632], ["H", 0.0, 0.8333, 0.2632], ["H", 1.0, 0.3333, 0.2632], ["O", 0.896, 0.5486, 0.9047], ["Ho", 0.7243, 0.0228, 0.8688], ["O", 0.8473, 0.1932, 0.6543], ["O", 0.3349, 0.38, 0.8401], ["Ho", 0.6825, 0.6766, 0.6819], ["O", 0.9132, 0.4889, 0.7769], ["O", 0.4783, 0.9821, 0.9592], ["O", 0.7102, 0.6388, 0.8374], ["O", 0.0244, 0.1593, 0.7233], ["O", 0.7046, 0.6646, 0.8997], ["O", 0.2437, 0.7714, 0.9045], ["Ho", 0.7711, 0.8072, 0.8045], ["O", 0.9161, 0.5475, 0.8406], ["O", 0.4948, 0.9603, 0.8481], ["Ho", 0.5327, 0.5026, 0.8661], ["Ho", 0.7541, 0.499, 0.8075], ["O", 0.1708, 0.8406, 0.6556], ["O", 0.1574, 0.8145, 0.7849], ["O", 0.3728, 0.1779, 0.6522], ["Ho", 0.8205, 0.9721, 0.7409], ["O", 0.5349, 0.1888, 0.7034], ["O", 0.4258, 0.9011, 0.7571], ["O", 0.2971, 0.4414, 0.7467], ["Ho", 0.8563, 0.8528, 0.9314], ["O", 0.677, 0.4953, 0.704], ["O", 0.2086, 0.9888, 0.7206], ["Hf", 0.5208, 0.3387, 0.6798], ["Ho", 0.4242, 0.6946, 0.7495], ["O", 0.5536, 0.8645, 0.9009], ["O", 0.5481, 0.1472, 0.7864], ["Ho", 0.0133, 0.8626, 0.6848], ["O", 0.1904, 0.6276, 0.7515], ["Ho", 0.1232, 0.9726, 0.8032], ["Ho", 0.6408, 0.1501, 0.7411], ["O", 0.0408, 0.7022, 0.7141], ["Ho", 0.7025, 0.4946, 0.9311], ["O", 0.1741, 0.2303, 0.8984], ["O", 0.9386, 0.2384, 0.8515], ["Ho", 0.2294, 0.2076, 0.7376], ["Ho", 0.3289, 0.4451, 0.7952], ["O", 0.3058, 0.6426, 0.9568], ["Ho", 0.5279, 0.9232, 0.8009], ["O", 0.6704, 0.3294, 0.9587], ["Ho", 0.1019, 0.6069, 0.9301], ["O", 0.9521, 0.0002, 0.7838], ["O", 0.3846, 0.6721, 0.7987], ["Ho", 0.8863, 0.3874, 0.8749], ["O", 0.4969, 0.9829, 0.6537], ["O", 0.6625, 0.9935, 0.7122], ["O", 0.6947, 0.1843, 0.8903], ["Hf", 0.5278, 0.8594, 0.6816], ["O", 0.3393, 0.6676, 0.6559], ["O", 0.1887, 0.3448, 0.6509], ["O", 0.3443, 0.3079, 0.6999], ["Ho", 0.6644, 0.0394, 0.9347], ["Ho", 0.8449, 0.5761, 0.7386], ["Ho", 0.8888, 0.702, 0.8702], ["O", 0.3241, 0.0849, 0.9011], ["O", 0.3885, 0.5684, 0.8884], ["Ho", 0.3471, 0.2869, 0.9311], ["O", 0.3017, 0.0849, 0.8369], ["O", 0.9967, 0.022, 0.9589], ["O", 0.0481, 0.4067, 0.9061], ["Ho", 0.2887, 0.946, 0.9374], ["O", 0.59, 0.3263, 0.8398], ["O", 0.8403, 0.8162, 0.7133], ["Ho", 0.0207, 0.198, 0.6762], ["O", 0.1012, 0.4349, 0.698], ["Ho", 0.4979, 0.159, 0.872], ["O", 0.6391, 0.8331, 0.7702], ["Ho", 0.3218, 0.4828, 0.6855], ["O", 0.843, 0.0287, 0.9077], ["O", 0.8266, 0.3579, 0.7244], ["O", 0.9819, 0.5125, 0.6513], ["Ho", 0.3512, 0.0162, 0.6811], ["Hf", 0.2253, 0.8238, 0.7433], ["Ho", 0.3656, 0.7556, 0.8712], ["O", 0.0195, 0.0224, 0.6553], ["O", 0.6613, 0.8446, 0.9571], ["Ho", 0.1449, 0.0461, 0.8751], ["O", 0.5054, 0.4982, 0.6557], ["Ho", 0.4857, 0.6727, 0.9313], ["O", 0.5002, 0.6821, 0.7046], ["Ho", 0.0282, 0.3907, 0.7453], ["O", 0.1973, 0.3254, 0.9588], ["O", 0.654, 0.8304, 0.6544], ["Ho", 0.0138, 0.2106, 0.9321], ["Ho", 0.8225, 0.3504, 0.677], ["O", 0.5257, 0.4199, 0.7903], ["O", 0.9853, 0.8972, 0.8401], ["O", 0.1286, 0.7729, 0.9615], ["Ho", 0.924, 0.1685, 0.8046], ["O", 0.3404, 0.8249, 0.7032], ["O", 0.1857, 0.58, 0.8484], ["Ho", 0.1503, 0.6468, 0.6792], ["O", 0.5278, 0.3601, 0.8987], ["O", 0.7323, 0.9766, 0.8226], ["Hf", 0.4468, 0.2299, 0.8064], ["O", 0.8554, 0.7082, 0.6547], ["O", 0.666, 0.3496, 0.6504], ["Ho", 0.1107, 0.5922, 0.8038], ["O", 0.5039, 0.497, 0.9545], ["O", 0.81, 0.6716, 0.777], ["O", 0.0992, 0.381, 0.7932], ["O", 0.2647, 0.184, 0.7839], ["O", 0.8209, 0.6747, 0.9594], ["O", 0.3167, 0.1308, 0.9612], ["Ho", 0.1828, 0.3985, 0.8682], ["O", 0.823, 0.1607, 0.764], ["O", 0.8422, 0.1823, 0.9603], ["O", 0.0179, 0.8701, 0.901]]}, "definitions": "The barrier for holes is the channel's valence edge less the insulator's, and that for electrons is the insulator's conduction edge less the channel's. By our own rule, the glass's valence edge passes over one filled level for every 20 anions, which in oxides usually puts it 0.2 to 0.7 eV under the highest, and with nitrogen can put it further. Its conduction edge passes over up to as many empty levels that are spread over fewer than ten atoms.", "run_times": ["r²SCAN and HSE06 on the channel's crystal in our DFT code (4 atoms): 11 s on 16 vCPUs (Intel Xeon).", "melt, quench and vibrations of the glass with PET-MAD, 6 runs (97 atoms): 1,953 to 2,037 s each on 4 vCPUs (AMD EPYC).", "r²SCAN relaxation of the glass in our DFT code, 6 runs (97 atoms): 180 to 1,011 s each on 16 vCPUs (Intel Xeon).", "levels of the glass in our DFT code, once with HSE06 and twice with dielectric-dependent PBE0, 6 runs (97 atoms): 402 to 570 s each on 16 vCPUs (Intel Xeon).", "melt and quench of the insulator on the channel with PET-MAD, 10 runs (279 atoms): 588 to 1,548 s each on 16 vCPUs (AMD EPYC, Intel Xeon).", "r²SCAN relaxation of the stack in our DFT code, 10 runs (369 atoms): 468 to 1,016 s each on 16 vCPUs (Intel Xeon)."]}